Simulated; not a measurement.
{"formula": "TlNpBr5", "space_group": "C2/c", "property": "orbital make-up of the electronic states", "method": {"name": "r²SCAN+U (U = 1 eV on Np), with Löwdin's projections of the states", "program": "dft", "known_error": "We haven't tested it with a U on an f shell, and without a U another choice of orbitals often changes a share by 10 to 60% of itself, and typically moves a centre by 0.1 eV, or by 0.3 for an early metal's d and 0.7 for a metal's p."}, "notes": ["The DFT code projects the states on free atoms' orbitals, made orthogonal by Löwdin's method, and our own script averages over energy, so counts and shares are approximate.", "A shell's centre is the mean energy of the middle 80% of its filled states, over all its element's atoms, and its marks are the means around their 10% and 90% points. Its count includes its share of the bonds, so a formally empty shell has one too.", "Energies are from the valence-band top, and states are counted down to −12 eV, or −17 for Tl 6s, Tl 6p, Np 6d and Br 4p. A shell may have gaps between its marks, so its centre is a mean and needn't be a level. Weight in a distant band can pull a mark far out, and the centre too.", "The U lowers the filled states of the shell that it acts on and raises the empty ones, so these figures depend on its size.", "In reality the 5f states of Np are much changed by spin–orbit coupling and by correlation, which are left out, so their figures are only a rough guide.", "The shares of the highest filled and the lowest empty state are means over any states that are degenerate with them. Those within 0.3 eV can differ, since a flatter band nearby can outweigh that state.", "The rest of the states lies in shells that aren't named, such as most elements' outer s, or in no orbital, as between the atoms. Most metals' empty p shells aren't projected on, so their neighbours' counts and shares take in part of that weight.", "The d shell of Np is wide enough to take in part of the neighbours' states, so its weight in the filled states can be too high.", "These states are calculated without spin–orbit coupling, which would split Br 4p and Tl 6p.", "The remaining notes are on the crystal's structure and ground state.", "The ground state's moments on neptunium are the spins alone, without the orbital moments that spin–orbit coupling brings. The real moments on neptunium, and their order, may be quite different, or they may vanish.", "r²SCAN+U can choose the wrong magnetic order, or give one to a crystal that really has none."], "caution": "The crystal's structure or ground state is in some doubt; see the notes after the results.", "structure": {"cell": {"a": 12.548, "b": 8.569, "c": 11.223, "beta": 113.8}, "sites": [["Tl", "4e", 0, 0.4751, 0.25], ["Np", "4a", 0, 0, 0], ["Br", "4e", 0, 0.0746, 0.25], ["Br", "8f", 0.0901, 0.2938, 1.0069], ["Br", "8f", 0.2166, 0.1209, 0.6228]], "relaxed_in": "r²SCAN+U (U = 1 eV on Np)", "starting_structure": "a calculated one from the Alexandria database"}, "values": {"filled_shells": {"Tl 6s": {"electrons_per_atom": 2.0, "centre_eV": -3.48, "lower_mark_eV": -4.3, "upper_mark_eV": -0.6}, "Tl 6p": {"electrons_per_atom": 0.7, "centre_eV": null, "lower_mark_eV": null, "upper_mark_eV": -1.0}, "Np 6d": {"electrons_per_atom": 2.2, "centre_eV": null, "lower_mark_eV": null, "upper_mark_eV": -1.4}, "Np 5f": {"electrons_per_atom": 3.8, "centre_eV": -1.33, "lower_mark_eV": -2.0, "upper_mark_eV": -0.5}, "Br 4p": {"electrons_per_atom": 5.3, "centre_eV": -1.57, "lower_mark_eV": -2.9, "upper_mark_eV": -0.5}}, "shares_within_0.3_eV_of_the_valence_band_top_percent": {"Br 4p": 74, "Np 5f": 16, "Tl 6s": 8, "Np 6d": 1, "Tl 6p": 1, "the rest": 1}, "shares_within_0.3_eV_of_the_conduction_band_bottom_percent": {"Np 5f": 82, "Br 4p": 15, "Tl 6p": 1, "the rest": 2}, "shares_of_the_highest_filled_state_percent": {"Br 4p": 71, "Np 5f": 22, "Tl 6s": 7, "the rest": 1}, "shares_of_the_lowest_empty_state_percent": {"Np 5f": 91, "Br 4p": 7, "Tl 6p": 1, "the rest": 1}, "other_spins_edge_below_the_valence_band_top_eV": 0.23, "other_spins_edge_above_the_conduction_band_bottom_eV": 0.92, "top_and_bottom_have_opposite_spins": false}, "ground_state": {"method": "r²SCAN+U", "program": "dft", "energy_above_hull_meV_per_atom": 44, "magnetic_order": "ferromagnetic", "kind_of_order_is_decided_in_this_method": false}, "notes_on_the_results": {"notes": ["Part of Tl 6p lies far down, among the s bands, which pull its lower mark down to −13.7 eV, and can pull its centre too, which comes out at −3.90 eV, so neither is given as a value.", "Part of Np 6d lies far down, among the s bands, which pull its lower mark down to −13.9 eV, and can pull its centre too, which comes out at −3.88 eV, so neither is given as a value.", "The remaining notes are on the crystal's structure and ground state.", "The magnetic order is undecided, since the lowest states are too close to rank with confidence.", "The gap depends on the order: in r²SCAN+U and on the same k-points, another state, with opposed spins and no net moment, has a gap that is 0.19 eV wider.", "The electrons with a U may settle in several states, and this is the lowest that a search found in this cell."]}, "run_times": {"this_property": ["r²SCAN+U single point with density of states (14 atoms, 48 k-points, 384-point k-mesh for the density of states, spin-polarised): 1.8 min on 16 vCPUs (Intel Xeon)."]}}